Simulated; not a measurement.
{"formula": "Sc3FeRu2", "space_group": "P4/mmm", "property": "plasma frequency and Fermi velocity", "method": {"name": "r²SCAN", "program": "The DFT code and BoltzTraP2 26.3.1", "known_error": "In our tests on 28 metals, its plasma frequencies missed the measured ones by 13% in the median and were mostly too high, most of all in the magnets Fe and FeSn, at 1.7 and 2.6 times the measured."}, "notes": ["BoltzTraP2 interpolated the bands from 4640 irreducible k-points. The sums over the Fermi surface are at 300 K, without spin–orbit coupling. The plasma frequency is Drude's, unscreened. All electrons are taken to have one mean free path λ, which isn't calculated. Correlations that make electrons heavier are left out.", "These are the figures of the magnetic order that is given, and can change much with that order.", "The remaining notes are on the crystal's structure and ground state.", "r²SCAN puts the magnetic metals Cr, Fe and Co too low in energy beside many of their compounds, so one that has been made can seem unstable, most of all where that element is among its competing phases.", "r²SCAN can give a metal moments that are too large, or that the real one lacks, and can choose the wrong order."], "structure": {"cell": {"a": 3.276, "c": 9.3}, "sites": [["Sc", "1a", 0, 0, 0], ["Sc", "2g", 0, 0, 0.33], ["Fe", "1d", 0.5, 0.5, 0.5], ["Ru", "2h", 0.5, 0.5, 0.1768]], "relaxed_in": "r²SCAN", "starting_structure": "a calculated one from the Alexandria database"}, "values": {"plasma_frequency_eV": 3.74, "rms_fermi_velocity_1e5_m_per_s": 3.87, "resistivity_times_mean_free_path_1e-16_ohm_m2": 15.7, "lowest_plasma_frequency_eV": 3.56, "highest_plasma_frequency_eV": 3.83, "resistivity_times_mean_free_path_along_best_axis_1e-16_ohm_m2": 15.1, "resistivity_times_mean_free_path_along_worst_axis_1e-16_ohm_m2": 17.3}, "ground_state": {"method": "r²SCAN", "program": "dft", "energy_above_hull_meV_per_atom": 90, "magnetic_order": "antiferromagnetic"}, "notes_on_the_results": {"notes": ["The plasma frequency is 3.83 eV in the ab plane and 3.56 along c, with a root mean square of 3.74. On their own k-mesh, these sums have 0.60 states per eV and atom at the Fermi level.", "The resistivity times λ is 15.1 × 10⁻¹⁶ Ω m² in the ab plane and 17.3 along c, with a harmonic mean of 15.7."]}, "run_times": {"this_property": ["r²SCAN single point with band energies, 23 runs (12 atoms, 484 k-points, spin-polarised): from 16 s (bands at 126 k-points) to 2.1 min (bands at 515 k-points) on 16 vCPUs, summing to 25 min.", "BoltzTraP2, band interpolation and Boltzmann transport, 5 runs (12 atoms, 24 bands): from 7 s (126 irreducible k-points) to 29 s (1,680 irreducible k-points) on 4 vCPUs (AMD EPYC), summing to 72 s.", "BoltzTraP2, band interpolation and Boltzmann transport (12 atoms, 24 bands, 4,640 irreducible k-points): 2.3 min on 32 vCPUs (Intel Xeon).", "Together these used 8.0 vCPU-hours."]}}